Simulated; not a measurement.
{"formula": "YZnSbO", "space_group": "P4/nmm", "property": "band gap under pressure", "method": {"name": "r²SCAN, from cells of slightly less and more volume with the shape and atoms relaxed, at 0 K", "program": "dft", "known_error": "In our tests of r²SCAN on nine mostly stiff crystals without moments, the gap's dE/d ln V was on average 1.0 eV from the measured one and its dE/dP 7 meV per GPa, though a soft crystal's error per GPa can be many times that."}, "notes": ["The slopes leave out spin–orbit coupling, which can change them.", "The remaining notes are on the crystal's structure and ground state.", "With spin–orbit coupling a gap in r²SCAN is usually too narrow, so it needn't be nearer the real one than the gap without."], "caution": "Some of these results are doubtful; see the notes after them.", "values": {"gap_slope_with_pressure_meV_per_GPa": 19.1, "gap_slope_with_log_volume_eV": -1.39, "least_direct_gap_slope_with_log_volume_eV": -0.67, "hydrostatic_bulk_modulus_GPa": 72.6}, "structure": {"origin_choice": 2, "cell": {"a": 4.068, "c": 9.431}, "sites": [["Y", "2c", 0.25, 0.25, 0.3916], ["Zn", "2a", 0.75, 0.25, 0], ["Sb", "2c", 0.25, 0.25, 0.8122], ["O", "2b", 0.75, 0.25, 0.5]], "relaxed_in": "r²SCAN", "starting_structure": "a calculated one from the Alexandria database"}, "ground_state": {"method": "r²SCAN", "program": "dft", "energy_above_hull_meV_per_atom": 13, "band_gap_eV": 0.48, "band_gap_with_spin_orbit_eV": 0.35, "magnetic_order": "none"}, "notes_on_the_results": {"notes": ["With 2% less and more volume (steps of 0.02 in ln V), and the shape and atoms relaxed, the pressure changes by +1.52 and −1.39 GPa, which is a bulk modulus of 72.6 GPa. Each 1% of volume changes a by 0.27% and c by 0.46%.", "The r²SCAN gap changes by +28 meV when squeezed and by −27 meV when stretched, so dE/d ln V is −1.39 eV and dE/dP is 19.1 meV per GPa.", "The least direct gap changes by +12 meV when squeezed and by −15 meV when stretched, so its dE/d ln V is −0.67 eV and its dE/dP is 9.3 meV per GPa.", "A slope of under 1 eV in the volume is within the method's error, so even its sign is unsure.", "The remaining notes are on the crystal's structure and ground state.", "In r²SCAN, a gap as narrow as this crystal's is often half the real one, or less."]}, "run_times": {"this_property": ["r²SCAN relaxation in a fixed cell, 5 runs (8 atoms, 256 k-points): from 13 s (2 steps) to 22 s (4 steps) on 4 vCPUs (AMD EPYC), summing to 83 s.", "r²SCAN single point with band energies, 3 runs (8 atoms, 144 k-points, bands at 56 k-points): 11 to 12 s each on 4 vCPUs (AMD EPYC), summing to 34 s.", "Together these used 7.8 vCPU-minutes."]}}